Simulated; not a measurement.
{"formula": "MgCrSi2O6", "space_group": "Pbca", "property": "magnetic ground state among collinear orders", "method": {"name": "r²SCAN+U (U = 1 eV on Cr)", "program": "dft", "known_error": "On oxides and halides with a U in our tests, it told rightly whether a magnet has a net moment or is an antiferromagnet in 158 of 184, missed measured ordered moments by 0.3 μB on average, and gave an order to 10 of 11 that really have none. Its competing phases and elements may have used any of our builds. Put on one zero, their energies agreed within 0.13 meV per atom in nine of ten, but about one magnetic run in fifty ended in another state."}, "notes": ["The moments are spins alone, and a site's is that within a sphere whose radius is about 0.4 of its atom's shortest bond.", "In our tests on oxides, the gap in r²SCAN with a U missed measured ones by 0.5 eV on average, and was about as often too wide as too narrow."], "caution": "Some of these results are doubtful; see the notes after them.", "values": {"magnetic_order": "antiferromagnetic", "kind_of_order_is_decided_in_this_method": true, "net_moment_μB_per_formula_unit": 0.0, "site_moments_μB": {"Cr": [3.14, -3.14]}, "list_of_orders": [{"order": "the ground state's order (spins opposed in all of the Cr–Cr pairs at 4.74 Å, all at 4.93 Å, none at 5.33 Å and all at 6.43 Å)", "energy_meV_per_magnetic_atom": -1.6}, {"order": "spins opposed in all of the Cr–Cr pairs at 4.74 Å, all at 4.93 Å, all at 5.33 Å and none at 6.43 Å", "energy_meV_per_magnetic_atom": -1.2}, {"order": "spins opposed in all of the Cr–Cr pairs at 4.74 Å, half at 4.93 Å, half at 5.33 Å and none at 6.43 Å", "energy_meV_per_magnetic_atom": -1.1}, {"order": "spins opposed in all of the Cr–Cr pairs at 4.74 Å, half at 4.93 Å, half at 5.33 Å and half at 6.43 Å", "energy_meV_per_magnetic_atom": -1.1}, {"order": "parallel spins", "energy_meV_per_magnetic_atom": 0}]}, "structure": {"cell": {"a": 5.284, "b": 18.357, "c": 8.949}, "sites": [["Mg", "8c", 0.1086, 0.1256, 0.1538], ["Cr", "8c", 0.1181, 0.1241, 0.5177], ["Si", "8c", 0.0766, 0.7263, 0.6638], ["Si", "8c", 0.2291, 0.0228, 0.8391], ["O", "8c", 0.0712, 0.6866, 0.172], ["O", "8c", 0.0691, 0.6882, 0.5028], ["O", "8c", 0.0513, 0.549, 0.7197], ["O", "8c", 0.1469, 0.1937, 0.7252], ["O", "8c", 0.2073, 0.5647, 0.9922], ["O", "8c", 0.2259, 0.5658, 0.3412]], "relaxed_in": "r²SCAN+U (U = 1 eV on Cr)", "starting_structure": "a calculated one from the Materials Project"}, "ground_state": {"method": "r²SCAN+U", "program": "dft", "energy_above_hull_meV_per_atom": 38}, "notes_on_the_results": {"notes": ["By their coarse meshes of k-points, the list's energies can be several meV off.", "The lowest calculated mixture of competing phases rests on the fitted energy of Cr, with which that metal's compounds are usually off by 0.1 eV for each of its atoms, and seldom by over 0.3. Alloys and other metal-rich compounds of Cr are left out in r²SCAN+U, and one of them might lower the mixture.", "Spins are opposed in all of the Cr–Cr pairs at 4.74 Å and in all at 4.93 Å. The spins form (011) layers 2.0 Å apart, two up and two down.", "This is the lowest state found from 30 collinear starts. The list's distances and energies, per Cr, are from rougher runs with fewer k-points, on the structure relaxed from parallel spins. With the full k-points, and relaxed only where that promised a gain, this state lies 1.6 meV per Cr below parallel spins. Relaxing this order promised next to no gain, so its structure is the one to which the parallel start relaxed. The list leaves out further states, from −1.1 up.", "The electrons with a U may settle in several states, and this is the lowest that a search found in this cell."]}}